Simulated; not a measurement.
{"formula": "Sc3Cu4Si4", "space_group": "Immm", "property": "relaxed structure and formation energy", "method": {"name": "r²SCAN", "program": "dft", "known_error": "On alloys and other crystals with few anions or none in our tests, it missed measured formation enthalpies by 0.05 eV per atom and volumes by 1.5% on average."}, "notes": ["A learned potential took the relaxation's first steps, and DFT finished it. No distortion of lower symmetry was looked for, except any that an order of spins or orbitals brings, so the crystal may be unstable against one.", "The hull is built from a list of measured and predicted phases of these elements, in the same method. Most of those were relaxed by a learned potential and then loosely by DFT, which in a few left the potential's cell as it was.", "In our tests the cohesive energies of 22 transition metals missed by 0.4 eV per atom on average, and a compound carries its elements' errors in proportion.", "The states at the Fermi level are averaged over about 0.1 eV.", "A label such as Sc1 counts that element's sites, in the structure's order.", "The formation energy is relative to hcp Sc (ferromagnetic in r²SCAN, unlike the real metal; the moments lower it by about 40 meV per atom), fcc Cu and diamond Si.", "Our list of phases has no other structure of this formula, so none was compared."], "values": {"formation_energy_eV_per_atom": -0.652, "energy_above_hull_meV_per_atom": 0, "cohesive_energy_eV_per_atom": 4.86, "band_gap_eV": 0.0, "states_at_fermi_level_per_eV_per_atom": 0.2, "unenhanced_sommerfeld_coefficient_mJ_per_K2_per_mol_of_atoms": 0.47, "density_g_per_cm3": 5.08, "volume_Å3_per_atom": 14.91, "magnetic_order": "none", "dimensions_of_bonding": 3, "is_polar": false, "nearest_neighbours_Å": {"Cu–Si": 2.36, "Sc–Si": 2.81}, "neighbours": {"Sc1": "6 Si (4 at 2.81 and 2 at 2.82 Å), 8 Cu at 3.23 Å and 4 Sc at 3.59 Å", "Sc2": "6 Si (4 at 2.83 and 2 at 2.84 Å), 6 Cu (4 at 2.84 and 2 at 2.90 Å) and 3 Sc (1 at 3.30 and 2 at 3.59 Å) [2 more Si at 3.40 Å]", "Cu": "4 Si (1 at 2.36, 2 at 2.40 and 1 at 2.44 Å), 3 Cu (1 at 2.48 and 2 at 2.92 Å) and 5 Sc (2 at 2.84, 1 at 2.90 and 2 at 3.23 Å)", "Si1": "2 Cu at 2.36 Å, 1 Si at 2.39 Å and 6 Sc (2 at 2.81 and 4 at 2.83 Å)", "Si2": "6 Cu (4 at 2.40 and 2 at 2.44 Å) and 3 Sc (1 at 2.82 and 2 at 2.84 Å)"}, "lowest_mixture_of_other_formulas": [{"formula": "ScCuSi", "space_group": "P-62m", "share_of_atoms": 0.545, "formation_energy_eV_per_atom": -0.696, "structure_is_from": "the Materials Project"}, {"formula": "ScCu2Si2", "space_group": "I4/mmm", "share_of_atoms": 0.455, "formation_energy_eV_per_atom": -0.527, "structure_is_from": "the Materials Project"}], "energy_above_that_mixture_meV_per_atom": -33}, "structure": {"cell": {"a": 3.942, "b": 6.388, "c": 13.025}, "sites": [["Sc", "2a", 0, 0, 0], ["Sc", "4j", 0.5, 0, 0.3734], ["Cu", "8l", 0, 0.306, 0.3282], ["Si", "4h", 0, 0.187, 0.5], ["Si", "4i", 0, 0, 0.2167]], "relaxed_in": "r²SCAN", "before_relaxation": {"source": "a calculated one from the Materials Project", "space_group": "Immm", "cell": {"a": 3.943, "b": 6.39, "c": 13.046}, "sites": [["Sc", "2a", 0, 0, 0], ["Sc", "4j", 0.5, 0, 0.3735], ["Cu", "8l", 0, 0.3062, 0.3284], ["Si", "4h", 0, 0.1872, 0.5], ["Si", "4i", 0, 0, 0.217]]}}, "notes_on_the_results": {"notes": ["The relaxed crystal is itself among the listed phases, one from the Materials Project, and the Materials Project or the COD lists a sample in its space group.", "No lower state came from starting with parallel spins."]}, "run_times": {"relaxation_and_ground_state": ["r²SCAN single point, 5 runs (11 atoms): from 5 s (192 k-points, light settings) to 37 s (192 k-points, spin-polarised, light settings) on 4 vCPUs (AMD EPYC), summing to 91 s.", "r²SCAN relaxation (11 atoms, 240 k-points, 6 steps): 40 s on 16 vCPUs (AMD EPYC).", "r²SCAN single point with band energies (11 atoms, 288 k-points, bands at 210 k-points): 9 s on 16 vCPUs (AMD EPYC).", "Together these used 19 vCPU-minutes."]}}